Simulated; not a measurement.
{"formula": "HfFeIrAl", "space_group": "F-43m", "property": "piezoelectric response", "method": {"name": "r²SCAN, from the Berry phases and stresses of strained cells, the Born charges and the vibrations at Γ, at 0 K", "program": "dft", "known_error": "In our tests of r²SCAN on three crystals like wurtzite, d₃₃ was 2 to 20% from the measured one, and a soft crystal's coefficients, or those whose electrons' and atoms' parts largely cancel, can be much further off."}, "notes": ["The coefficients are the independent ones of one domain, in Voigt's notation, with x along a and y in the plane of a and b. e is for a held strain, and d for a free crystal. Both change sign in the inverted crystal.", "The values leave out spin–orbit coupling.", "The remaining notes are on the crystal's structure and ground state.", "r²SCAN puts the magnetic metals Cr, Fe and Co too low in energy beside many of their compounds, so one that has been made can seem unstable, most of all where that element is among its competing phases.", "In an intermetallic compound, boride, carbide or silicide of a transition metal, the gap in r²SCAN can be too wide as well as too narrow."], "structure": {"cell": {"a": 6.146}, "sites": [["Hf", "4a", 0, 0, 0], ["Fe", "4c", 0.25, 0.25, 0.25], ["Ir", "4d", 0.75, 0.75, 0.75], ["Al", "4b", 0.5, 0.5, 0.5]], "relaxed_in": "r²SCAN", "starting_structure": "a calculated one from the Open Quantum Materials Database"}, "values": {"largest_longitudinal_e_C_per_m2": 0.44, "largest_longitudinal_d_pC_per_N": 1.7, "largest_shear_d_pC_per_N": 2.9, "size_of_hydrostatic_d_pC_per_N": 0.0, "largest_longitudinal_g_mV_m_per_N": 4.5, "largest_thickness_coupling_k2_percent": 0.1, "largest_shear_thickness_coupling_k2_percent": 0.3, "largest_clamped_film_e31f_C_per_m2": 0.41, "largest_harvesting_figure_GPa": 0.45, "e_C_per_m2": {"e14": -0.38}, "d_pC_per_N": {"d14": -2.9}, "elastic_constants_GPa": {"C11": 378, "C12": 135, "C44": 133}}, "ground_state": {"method": "r²SCAN", "program": "dft", "energy_above_hull_meV_per_atom": 50, "magnetic_order": "none"}, "notes_on_the_results": {"notes": ["The longitudinal e is largest in size along [111], at −0.44 C/m². Of that, −0.07 comes from the electrons with the atoms held, and −0.37 from the atoms' shifts, to which the vibration at 186 cm⁻¹ (51% Hf and 49% Ir, by kinetic energy) gives −0.94.", "A plate's most nearly longitudinal thickness vibration has a coupling k² of up to 0.1%, with the plate's normal along [111]. Along it, the static permittivity with the cell held is 41.3, and the stiffness against stretching is 393 GPa. A shear thickness vibration's k² is up to 0.3%, with the normal along [110]. Its motion is along (x, y, z) = (0.00, 0.00, 1.00), with an e of 0.38 C/m² in size and a stiffness at zero field of 133 GPa. The static permittivity along that normal is 41.3.", "In a film that its substrate holds in the plane, the transverse coefficient e₃₁,f, which is the charge on its faces for a stretch in the plane, is up to 0.41 C/m² in size, with the film's normal along (x, y, z) = (0.42, 0.42, 0.81). With that normal, e₃₁,f is +0.41 C/m² for a stretch along (x, y, z) = (0.71, −0.71, 0.00), against +0.11 for one across that. Of the +0.41, +0.07 comes from the electrons with the atoms held, and +0.34 from the atoms' shifts, to which the vibration at 186 cm⁻¹ (51% Hf and 49% Ir, by kinetic energy) gives +0.86. The harvesting figure e₃₁,f²/ε is up to 0.45 GPa, with the normal along (x, y, z) = (0.42, 0.42, 0.81), where the film's relative permittivity is 41.4.", "In size, the largest longitudinal d is 1.7 pC/N, along [111]. The largest voltage coefficient g of a plate with electrodes on its faces, which is d over the free crystal's permittivity, both along its normal, is 4.5 mV m/N, along [111]. The largest shear coefficient of any cut is 2.9 pC/N in size, with the field along [001], and the shear in the plane normal to the field. The crystal isn't polar, so an equal pressure on all sides gives no polarisation."]}, "run_times": {"this_property": ["r²SCAN DFPT Γ-point phonons, permittivity and Born charges with their ground state (4 atoms, 9×9×9 k-mesh, 19×19×19 k-mesh for the density and further k-points of its own for the field's response): 2.3 min on 4 vCPUs (AMD EPYC).", "r²SCAN single point with Berry-phase polarisation, 3 runs (4 atoms, 11×11×11 k-mesh): 8 to 22 s each on 4 vCPUs (AMD EPYC), summing to 48 s.", "Together these used 12 vCPU-minutes."]}}